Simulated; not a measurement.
{"formula": "Ag3Au3Al2", "space_group": "P-62m", "property": "Bader charges", "method": {"name": "r²SCAN, with Bader's analysis of the density", "program": "our DFT code", "known_error": "In our tests on over 100 crystals, our DFT code's and VASP's mean charges of an element differed by 0.01 e in the median, and by about 0.3 e at most, in perchlorates, where our DFT code's match a calculation with all the electrons."}, "notes": ["A Bader charge is not an oxidation state: in a salt it's usually smaller, and in an alloy it also counts how the atoms share the space.", "Our own script averages the atoms' charges, and gives any maximum of the density on a bond between two like atoms of a non-metal or metalloid to those atoms.", "Electrons between the atoms, as in an electride, count as an atom's unless the density has a maximum there.", "The values leave out spin–orbit coupling."], "structure": {"cell": {"a": 7.334, "c": 2.899}, "sites": [["Ag", "3f", 0.231, 0, 0], ["Au", "3g", 0.5996, 0, 0.5], ["Al", "2c", "1/3", "2/3", 0]], "relaxed_in": "r²SCAN", "starting_structure": "a calculated one from the Alexandria database"}, "values": {"mean_charges_e": {"Ag": 0.08, "Au": -1.25, "Al": 1.77}, "mean_basin_volumes_Å3": {"Ag": 17.4, "Au": 22.9, "Al": 7.2}}, "ground_state": {"method": "r²SCAN", "program": "our DFT code", "energy_above_hull_meV_per_atom": 6, "magnetic_order": "none"}, "run_times": {"this_property": ["Our DFT code, r²SCAN single point with Bader charges (8 atoms, 833 k-points): 31 s on 4 vCPUs (AMD EPYC)."]}}